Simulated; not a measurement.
{"material": "Zr(0001) on YF₃(001) (β-YF₃ structure)", "family": "metal films on oxides and halides", "design": {"metal": "Zr(0001)", "substrate": "YF3(001)"}, "interface": "Zr(0001) on YF₃(001) (β-YF₃ structure)", "metal_structure": "hcp", "model": "A clean film on a clean face, at 0 K. It is strained to a common cell with at least six of its atoms to a layer, and never to a smaller one or a multiple of that, even where the two lattices match, so it usually meets the face at many different sites. The work of adhesion is the work to part them, or twice the metal's surface energy if that is less. The contact angle follows from it by the Young–Dupré equation.", "method": "r²SCAN+rVV10 with PAW at 450 eV, in the DFT code. The learned potential PET-MAD searched for the face's reconstruction and the film's placing, and DFT relaxed the lowest that it found, with the ceramic's lower half held and the film's outer layers rigid. There is no dipole correction. Each material's crystal and surface energy, and an insulator's band edges, were calculated once beforehand, and aren't among this design's timed runs.", "check_against_measurements": {"summary": "The work of adhesion was compared with published wetting, mostly read at second hand (Harding 1970, Ogino 1973, Li 1992, Gladkikh 2015, and others). Nearly all is of liquid drops, whose works were divided by 0.78, the median ratio of the liquids' measured tensions to the calculated surface energies. On 46 pairs, changes were 0.73 J/m² off, against 0.84 for predicting none, but changes of substrate alone were no better than predicting none, and Fe, Co and Ni on silica came out about 1 J/m² too low. So the least change is supported only for a change of metal. A single contact angle, fitted to all pairs, does better, at 0.60. Pairs that reacted in the laboratory were left out, though some are allowed here, such as Ti on MgO. The angle was not scored, and the height and the barrier are unchecked. Three pairs that were found later, on Y₂O₃ and BaTiO₃, were missed by 0.4 to 0.6 J/m², and leave those figures nearly as they are. Only 16 of the listed crystals were compared, so the rest are unchecked, as are films of Sb, Bi and compounds.", "properties": {"work of adhesion": {"bar": "missed, with an error in a change of 0.73 J/m² where at most 0.45 was allowed, and 73% of signs right where 80% were needed", "least_change_taken_as_resolved": "0.8 J/m²"}}, "failed": {"a work of adhesion's change between two substrates": "an error in a change of 0.68 J/m², against a bar of 0.45 and 0.60 for predicting no change"}}, "work_of_adhesion_J_per_m2": 1.26, "work_to_part_J_per_m2": 1.26, "work_to_part_before_sides_relax_J_per_m2": 1.94, "work_to_part_by_PET_MAD_J_per_m2": 1.24, "given_back_as_sides_relax_J_per_m2": {"film": 0.19, "ceramic": 0.49}, "contact_angle_degrees": 111, "metal_surface_energy_J_per_m2": 1.95, "ceramic_surface_energy_mean_of_both_faces_J_per_m2": 1.05, "first_layer_above_highest_ceramic_atom_angstrom": 1.83, "first_layer_to_nearest_ceramic_atom": {"Zr–F": {"least_angstrom": 2.16, "mean_angstrom": 2.72, "film_atoms": 14, "film_atoms_near_the_least": 9, "near_means_within_angstrom": 0.35}, "Zr–Y": {"least_angstrom": 3.31, "mean_angstrom": 3.53, "film_atoms": 14, "film_atoms_near_the_least": 11, "near_means_within_angstrom": 0.35}}, "in_the_top_angstrom_of_a_cell_of_the_bare_face": "3 F and 1 Y", "area_angstrom2": 130.6, "film_principal_strains": [0.0674, -0.035], "angle_as_laid_between_film_shortest_in_plane_bond_and_face_shortest_repeat_degrees": 0.0, "k_mesh": [4, 2, 1], "electron_barrier_with_HSE06_edges_eV": 3.16, "ceramic_HSE06_gap_on_its_mesh_eV": 10.32, "barrier_range_over_the_middle_atoms_eV": 1.03, "barrier_definition": "The bulk's HSE06 conduction edge, lined up on the electrostatic potential at the slab's middle atoms, less the slab's r²SCAN+rVV10 Fermi level. The range is the span of those atoms' line-ups. That span is between single sites of a thin, relaxed slab, and isn't the mean's error. In 173 test designs the innermost atoms alone moved the mean by at most about 0.25 eV.", "bulk_HSE06_and_r2SCAN_edges_seconds_on_16_CPUs": 31, "crystals": ["YF₃ is indexed in Pnma, with a = 6.364 Å, b = 6.838 Å, c = 4.347 Å, as DFT relaxed it. It started from the Crystallography Open Database's entry 4124705, which PET-MAD relaxed first."], "structure_relaxed_by_PET_MAD": {"cell_angstrom": [[6.364, 0.0, 0.0], [0.0, 20.515, 0.0], [0.0, 0.0, 29.16]], "elements": ["F", "F", "F", "F", "F", "F", "F", "F", "F", "Y", "Y", "Y", "Y", "Y", "Y", "F", "F", "F", "F", "F", "F", "F", "F", "F", "F", "F", "F", "F", "F", "F", "F", "F", "F", "Y", "Y", "Y", "Y", "Y", "Y", "F", "F", "F", "F", "F", "F", "F", "F", "F", "F", "F", "F", "F", "F", "F", "F", "F", "F", "Y", "Y", "Y", "Y", "Y", "Y", "F", "F", "F", "F", "F", "F", "F", "F", "F", "F", "F", "F", "F", "F", "F", "F", "F", "F", "Y", "Y", "Y", "Y", "Y", "Y", "F", "F", "F", "F", "F", "F", "F", "F", "F", "Zr", "Zr", "Zr", "Zr", "Zr", "Zr", "Zr", "Zr", "Zr", "Zr", "Zr", "Zr", "Zr", "Zr", "Zr", "Zr", "Zr", "Zr", "Zr", "Zr", "Zr", "Zr", "Zr", "Zr", "Zr", "Zr", "Zr", "Zr", "Zr", "Zr", "Zr", "Zr", "Zr", "Zr", "Zr", "Zr", "Zr", "Zr", "Zr", "Zr", "Zr", "Zr", "Zr", "Zr", "Zr", "Zr", "Zr", "Zr", "Zr", "Zr", "Zr", "Zr", "Zr", "Zr", "Zr", "Zr"], "positions_angstrom": [[2.521, 3.184, 5.501], [2.521, 10.023, 5.501], [2.521, 16.861, 5.501], [2.522, 0.232, 5.5], [2.522, 7.071, 5.5], [2.522, 13.909, 5.5], [0.271, 5.128, 6.167], [0.271, 11.967, 6.167], [0.271, 18.805, 6.167], [3.981, 1.709, 6.3], [3.981, 8.547, 6.3], [3.981, 15.386, 6.3], [2.376, 5.128, 6.665], [2.376, 11.966, 6.665], [2.376, 18.805, 6.665], [6.081, 1.709, 6.825], [6.081, 8.548, 6.825], [6.081, 15.386, 6.825], [4.338, 3.858, 6.897], [4.338, 10.697, 6.897], [4.338, 17.535, 6.897], [4.338, 6.398, 6.897], [4.338, 13.237, 6.897], [4.338, 20.075, 6.897], [1.156, 3.779, 8.04], [1.156, 10.618, 8.04], [1.156, 17.456, 8.04], [1.156, 6.478, 8.039], [1.156, 13.316, 8.039], [1.156, 20.155, 8.039], [3.018, 1.71, 8.199], [3.018, 8.548, 8.199], [3.018, 15.386, 8.199], [5.627, 5.129, 8.245], [5.627, 11.967, 8.245], [5.627, 18.805, 8.245], [0.832, 1.71, 8.853], [0.832, 8.548, 8.853], [0.832, 15.386, 8.853], [3.321, 5.129, 8.955], [3.321, 11.967, 8.955], [3.321, 18.806, 8.955], [5.308, 2.987, 9.094], [5.308, 9.826, 9.094], [5.308, 16.664, 9.094], [5.308, 0.432, 9.094], [5.308, 7.271, 9.094], [5.308, 14.109, 9.094], [2.134, 2.978, 10.276], [2.158, 9.815, 10.285], [2.174, 16.66, 10.284], [2.176, 0.427, 10.244], [2.163, 7.275, 10.282], [2.159, 14.124, 10.289], [0.19, 5.103, 10.415], [0.21, 11.966, 10.436], [0.162, 18.793, 10.455], [4.034, 1.721, 10.521], [4.059, 8.548, 10.52], [4.057, 15.375, 10.53], [2.386, 5.139, 10.962], [2.414, 11.949, 10.968], [2.387, 18.811, 10.922], [6.205, 1.649, 11.195], [6.243, 8.528, 11.189], [6.226, 15.455, 11.183], [4.239, 3.858, 11.38], [4.291, 10.687, 11.398], [4.235, 17.552, 11.547], [4.314, 6.425, 11.385], [4.284, 13.238, 11.42], [4.229, 20.082, 11.525], [1.173, 3.866, 12.519], [1.216, 10.7, 12.551], [1.253, 17.582, 12.56], [1.135, 6.365, 12.495], [1.245, 13.205, 12.515], [1.253, 20.067, 12.48], [3.045, 1.72, 12.516], [3.106, 8.525, 12.537], [3.139, 15.381, 12.553], [5.592, 5.094, 12.696], [5.654, 11.941, 12.725], [5.678, 18.847, 12.736], [0.994, 1.724, 13.137], [1.05, 8.512, 13.119], [1.076, 15.373, 13.072], [3.494, 5.342, 13.547], [3.649, 11.862, 13.682], [3.833, 18.888, 14.203], [5.374, 2.945, 13.563], [5.505, 9.671, 13.621], [5.673, 16.929, 14.001], [5.704, 0.263, 13.906], [5.666, 7.081, 14.019], [5.561, 14.18, 13.605], [3.84, 11.681, 15.804], [6.933, 11.465, 16.227], [5.613, 14.244, 15.806], [4.049, 17.344, 15.798], [8.712, 14.594, 16.256], [7.168, 17.288, 16.0], [6.483, 20.531, 16.058], [5.102, 23.593, 15.752], [9.453, 20.364, 16.031], [8.143, 23.294, 16.354], [6.618, 26.339, 16.052], [5.32, 8.789, 15.738], [9.827, 26.244, 15.658], [8.531, 8.611, 16.397], [3.73, 9.914, 18.48], [6.754, 9.711, 18.584], [5.353, 12.749, 18.518], [4.03, 15.697, 18.475], [8.566, 12.654, 18.519], [7.093, 15.652, 18.572], [5.545, 18.583, 18.302], [4.633, 21.681, 18.335], [8.804, 18.454, 18.292], [7.845, 21.4, 18.615], [6.373, 24.468, 18.546], [4.869, 27.487, 18.334], [9.706, 24.554, 18.472], [8.122, 27.206, 18.562], [3.886, 11.592, 21.091], [7.068, 11.592, 21.091], [5.704, 14.523, 21.091], [4.34, 17.453, 21.091], [8.886, 14.523, 21.091], [7.523, 17.453, 21.091], [6.159, 20.384, 21.091], [4.795, 23.315, 21.091], [9.341, 20.384, 21.091], [7.977, 23.315, 21.091], [6.614, 26.246, 21.091], [5.25, 8.661, 21.091], [9.796, 26.246, 21.091], [8.432, 8.661, 21.091], [3.734, 9.638, 23.66], [6.917, 9.638, 23.66], [5.553, 12.569, 23.66], [4.189, 15.5, 23.66], [8.735, 12.569, 23.66], [7.371, 15.5, 23.66], [6.007, 18.43, 23.66], [4.644, 21.361, 23.66], [9.19, 18.43, 23.66], [7.826, 21.361, 23.66], [6.462, 24.292, 23.66], [5.098, 27.222, 23.66], [9.644, 24.292, 23.66], [8.28, 27.222, 23.66]]}, "structure_relaxed_by_DFT": {"cell_angstrom": [[6.364, 0.0, 0.0], [0.0, 20.515, 0.0], [0.0, 0.0, 29.16]], "elements": ["F", "F", "F", "F", "F", "F", "F", "F", "F", "Y", "Y", "Y", "Y", "Y", "Y", "F", "F", "F", "F", "F", "F", "F", "F", "F", "F", "F", "F", "F", "F", "F", "F", "F", "F", "Y", "Y", "Y", "Y", "Y", "Y", "F", "F", "F", "F", "F", "F", "F", "F", "F", "F", "F", "F", "F", "F", "F", "F", "F", "F", "Y", "Y", "Y", "Y", "Y", "Y", "F", "F", "F", "F", "F", "F", "F", "F", "F", "F", "F", "F", "F", "F", "F", "F", "F", "F", "Y", "Y", "Y", "Y", "Y", "Y", "F", "F", "F", "F", "F", "F", "F", "F", "F", "Zr", "Zr", "Zr", "Zr", "Zr", "Zr", "Zr", "Zr", "Zr", "Zr", "Zr", "Zr", "Zr", "Zr", "Zr", "Zr", "Zr", "Zr", "Zr", "Zr", "Zr", "Zr", "Zr", "Zr", "Zr", "Zr", "Zr", "Zr", "Zr", "Zr", "Zr", "Zr", "Zr", "Zr", "Zr", "Zr", "Zr", "Zr", "Zr", "Zr", "Zr", "Zr", "Zr", "Zr", "Zr", "Zr", "Zr", "Zr", "Zr", "Zr", "Zr", "Zr", "Zr", "Zr", "Zr", "Zr"], "positions_angstrom": [[2.521, 3.184, 5.501], [2.521, 10.023, 5.501], [2.521, 16.861, 5.501], [2.522, 0.232, 5.5], [2.522, 7.071, 5.5], [2.522, 13.909, 5.5], [0.271, 5.128, 6.167], [0.271, 11.967, 6.167], [0.271, 18.805, 6.167], [3.981, 1.709, 6.3], [3.981, 8.547, 6.3], [3.981, 15.386, 6.3], [2.376, 5.128, 6.665], [2.376, 11.966, 6.665], [2.376, 18.805, 6.665], [6.081, 1.709, 6.825], [6.081, 8.548, 6.825], [6.081, 15.386, 6.825], [4.338, 3.858, 6.897], [4.338, 10.697, 6.897], [4.338, 17.535, 6.897], [4.338, 6.398, 6.897], [4.338, 13.237, 6.897], [4.338, 20.075, 6.897], [1.156, 3.779, 8.04], [1.156, 10.618, 8.04], [1.156, 17.456, 8.04], [1.156, 6.478, 8.039], [1.156, 13.316, 8.039], [1.156, 20.155, 8.039], [3.018, 1.71, 8.199], [3.018, 8.548, 8.199], [3.018, 15.386, 8.199], [5.627, 5.129, 8.245], [5.627, 11.967, 8.245], [5.627, 18.805, 8.245], [0.832, 1.71, 8.853], [0.832, 8.548, 8.853], [0.832, 15.386, 8.853], [3.321, 5.129, 8.955], [3.321, 11.967, 8.955], [3.321, 18.806, 8.955], [5.308, 2.987, 9.094], [5.308, 9.826, 9.094], [5.308, 16.664, 9.094], [5.308, 0.432, 9.094], [5.308, 7.271, 9.094], [5.308, 14.109, 9.094], [2.154, 2.984, 10.242], [2.18, 9.825, 10.25], [2.2, 16.671, 10.251], [2.195, 0.418, 10.216], [2.186, 7.271, 10.246], [2.176, 14.12, 10.253], [0.243, 5.12, 10.316], [0.267, 11.967, 10.332], [0.208, 18.794, 10.387], [4.037, 1.726, 10.542], [4.069, 8.553, 10.53], [4.065, 15.372, 10.537], [2.405, 5.158, 11.018], [2.443, 11.946, 11.024], [2.416, 18.812, 10.974], [6.219, 1.655, 11.133], [6.268, 8.536, 11.125], [6.25, 15.456, 11.128], [4.268, 3.873, 11.31], [4.328, 10.687, 11.32], [4.272, 17.534, 11.53], [4.35, 6.441, 11.344], [4.321, 13.238, 11.338], [4.258, 20.079, 11.489], [1.122, 3.87, 12.417], [1.165, 10.698, 12.478], [1.241, 17.557, 12.501], [1.072, 6.399, 12.428], [1.199, 13.212, 12.438], [1.244, 20.082, 12.44], [3.014, 1.732, 12.471], [3.069, 8.525, 12.479], [3.123, 15.343, 12.492], [5.58, 5.1, 12.693], [5.642, 11.951, 12.708], [5.701, 18.844, 12.764], [0.961, 1.761, 13.129], [1.024, 8.534, 13.138], [1.073, 15.35, 13.082], [3.376, 5.311, 13.341], [3.512, 11.88, 13.422], [3.805, 18.835, 14.047], [5.306, 2.952, 13.477], [5.428, 9.664, 13.509], [5.704, 16.909, 14.02], [5.628, 0.303, 13.798], [5.563, 7.094, 13.974], [5.496, 14.21, 13.508], [3.6, 11.696, 15.57], [6.777, 11.463, 16.135], [5.42, 14.184, 15.692], [4.003, 17.352, 15.723], [8.625, 14.572, 16.197], [7.149, 17.336, 15.903], [6.311, 20.579, 15.942], [4.932, 23.66, 15.641], [9.263, 20.356, 15.943], [7.979, 23.333, 16.257], [6.488, 26.402, 15.941], [5.023, 8.806, 15.585], [9.563, 26.227, 15.472], [8.363, 8.608, 16.297], [3.587, 9.955, 18.335], [6.573, 9.616, 18.435], [5.168, 12.766, 18.367], [3.962, 15.764, 18.373], [8.448, 12.632, 18.402], [6.957, 15.637, 18.403], [5.492, 18.615, 18.18], [4.499, 21.71, 18.166], [8.776, 18.438, 18.229], [7.703, 21.391, 18.496], [6.226, 24.475, 18.422], [4.724, 27.502, 18.182], [9.603, 24.572, 18.334], [8.01, 27.168, 18.437], [3.865, 11.561, 20.94], [7.047, 11.561, 20.94], [5.683, 14.492, 20.94], [4.32, 17.423, 20.94], [8.866, 14.492, 20.94], [7.502, 17.423, 20.94], [6.138, 20.354, 20.94], [4.774, 23.284, 20.94], [9.32, 20.354, 20.94], [7.956, 23.284, 20.94], [6.593, 26.215, 20.94], [5.229, 8.63, 20.94], [9.775, 26.215, 20.94], [8.411, 8.63, 20.94], [3.714, 9.607, 23.509], [6.896, 9.607, 23.509], [5.532, 12.538, 23.509], [4.168, 15.469, 23.509], [8.714, 12.538, 23.509], [7.35, 15.469, 23.509], [5.986, 18.4, 23.509], [4.623, 21.33, 23.509], [9.169, 18.4, 23.509], [7.805, 21.33, 23.509], [6.441, 24.261, 23.509], [5.077, 27.192, 23.509], [9.623, 24.261, 23.509], [8.26, 27.192, 23.509]]}, "notes_on_the_results": {"warnings": ["The ceramic's top, from which the height is taken, is at its highest F, and 0.21 Å above the bare face's. Of the atoms in its outer 1 Å, 5 of 9 F have risen by 0.13 to 0.87 Å and 3 of 9 F have sunk by 0.33 to 0.36 Å. The rest have kept their heights within 0.1 Å."]}, "run_times": ["search of a film's placings with PET-MAD (152 atoms): 182 s on 16 vCPUs (AMD EPYC).", "r²SCAN+rVV10 relaxation of a slab, 5 runs (56 to 152 atoms): 105 to 1,220 s each on 16 vCPUs (AMD EPYC, Intel Xeon).", "r²SCAN+rVV10 levels of a slab (152 atoms): 189 s on 16 vCPUs (Intel Xeon)."]}